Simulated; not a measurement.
{"formula": "K2TlPaS4", "space_group": "P2/m", "property": "effective masses", "method": {"name": "r²SCAN+rVV10 without spin–orbit coupling or phonons, as the bare bands' conductivity masses, averaged over each edge's carriers at 300 K", "program": "The DFT code and BoltzTraP2 26.3.1"}, "notes": ["A carrier's mass is the harmonic mean over directions.", "The distance to the next band is the least at one k-point, among the states within 0.1 eV of the edge.", "Values are capped at 50 mₑ. A heavier mass is only rough, and the interpolation's noise can make it far too light.", "In reality an actinide's 5f bands are much changed by spin–orbit coupling and by correlation, which are left out, so the figures for any edge that is made of them are only a rough guide.", "Coordinates of k are in the reciprocal axes of the conventional cell.", "The remaining notes are on the crystal's structure and ground state.", "Few compounds of Pa have been made, so a missing competing phase is likelier than usual.", "Without spin–orbit coupling, a narrow gap in r²SCAN+rVV10 of a compound of Sb, Te, Hg or Tl can be too wide as well as too narrow.", "With spin–orbit coupling a gap in r²SCAN+rVV10 is usually too narrow, so it needn't be nearer the real one than the gap without."], "caution": "Some of these results are doubtful; see the notes after them.", "structure": {"cell": {"a": 7.455, "b": 4.163, "c": 7.683, "beta": 108.55}, "sites": [["K", "1a", 0, 0, 0], ["K", "1f", 0, 0.5, 0.5], ["Tl", "1e", 0.5, 0.5, 0], ["Pa", "1g", 0.5, 0, 0.5], ["S", "2m", 0.2926, 0, 0.7072], ["S", "2n", 0.296, 0.5, 0.2968]], "relaxed_in": "r²SCAN+rVV10", "starting_structure": "a calculated one from the Alexandria database"}, "values": {"electron_mass_mₑ": 9.9, "electron_masses_by_direction_mₑ": {"along b": 3.6, "at 16° from the normal to the ab plane": "over 50", "at 16° from a": "over 50"}, "electron_density_of_states_mass_mₑ": 12, "effective_density_of_conduction_states_at_300_K_per_cm3": 1e+21, "conduction_bottom_at": "zone-boundary point k = (0.5, 0.5, −0.5)", "distance_to_the_next_conduction_band_eV": 0.04, "hole_mass_mₑ": 0.78, "hole_masses_by_direction_mₑ": {"at 7° from c": 0.41, "along b": 0.89, "at 7° from the normal to the bc plane": 3.5}, "hole_density_of_states_mass_mₑ": 1.0, "effective_density_of_valence_states_at_300_K_per_cm3": 2.5e+19, "valence_top_at": "zone-boundary point k = (0, 0, 0.5)", "distance_to_the_next_valence_band_eV": 0.9}, "ground_state": {"method": "r²SCAN+rVV10", "program": "dft", "energy_above_hull_meV_per_atom": 18, "magnetic_order": "none"}, "notes_on_the_results": {"notes": ["Electrons, whose edge lies at the zone-boundary point k = (0.5, 0.5, −0.5): 3.58 mₑ along b, 54 at 16° from the normal to the ab plane and 170 at 16° from a, with a harmonic mean of 9.88. Their density-of-states mass, with all bands and valleys, is 11.7 mₑ. At the edge's own wavevector, the next band lies 0.10 eV higher. Among the states within 0.1 eV of the edge, that vertical distance falls to about 0.04 eV."], "on_the_method": {"known_error": "We have no test on bands as narrow as its electrons', whose masses depend strongly on the functional, and whose real carriers often hop as small polarons."}}, "run_times": {"this_property": ["r²SCAN+rVV10 single point with band energies, 5 runs (8 atoms, 48 k-points): from 4 s (bands at 72 k-points) to 7 s (bands at 320 k-points) on 16 vCPUs (Intel Xeon), summing to 31 s.", "BoltzTraP2, band interpolation and Boltzmann transport (8 atoms, 5 bands, 581 irreducible k-points): 5 s on 4 vCPUs (Intel Xeon).", "Together these used 8.6 vCPU-minutes."]}}